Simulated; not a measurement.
{"material": "P6₃/mmc AuSn(0001) on P6₃/mmc Sr(0001)", "family": "joints between two conductors", "design": {"substrate": "Sr", "film": "AuSn", "fit": 1}, "method": "One abrupt interface between two stoichiometric slabs in vacuum, at 0 K, with the film strained to the substrate. Each crystal was relaxed beforehand in r²SCAN+rVV10 in VASP. The learned potential PET-MAD ranked its faces and endings, and with D3 chose the arrangement, and but for a ferromagnet set the film's thinning and inner displacements and each slab's far face, which DFT holds as they are. r²SCAN+rVV10 in our DFT code (PAW, 480 eV, dipole correction) relaxed up to 6 Å on each side of the interface, and the same atoms of each slab alone, for up to three pairs of endings. The values are those of the pair with the highest work of separation less what its two cuts cost in the potential.", "check_against_measurements": {"summary": "The works were compared with published values for 30 pairs. The 6 pairs of solid elements, whose values rest on estimated surface energies, were 0.27 J/m² off (root mean square), but the 24 of a metal on a carbide, nitride or boride, mostly measured as liquid drops and then raised by 28% (the median by which the solid metals' calculated surface energies exceed their liquids' measured surface tensions), were 1.3 J/m² too high on average, and their differences hardly beat predicting none (1.15 against 1.26 J/m²). The work functions of 41 faces, nearly all of elements, were 0.31 eV off, and 0.11 eV too low on average. Works between other compounds, and the distance, are unchecked. About a fifth of the library was added after this comparison: most of its magnets, ordered alloys and semimetals, every crystal of over 24 atoms, and those with Pr, Nd or a noble gas.", "properties": {"work of separation": {"bar": "missed, with an error in a change of 1.18 J/m², against a bar of 0.45 and 1.44 for predicting no change", "least_change_taken_as_resolved": "1.45 J/m²"}, "contact potential": {"bar": "missed, with an error in a change of 0.41 eV, against a bar of 0.30 and 0.82 for predicting no change", "least_change_taken_as_resolved": "0.45 eV"}}}, "known_limit": "Where a line on other endings gives only their values, their warnings weren't printed. Such an ending may have a field, charge in its bands, next to no gap or rearranged atoms, as about half of those in a test of junctions did.", "warnings": ["Nothing tests whether the two crystals would react, or whether this interface could be grown. Other faces, endings or oxygen contents can give very different values."], "substrate": {"formula": "Sr", "space_group": "P6_3/mmc", "lattice_lengths_A": [4.275, 4.275, 7.102], "face": "(0001)", "cells_in_the_ending": 1, "outer_planes_before_relaxing": "Sr, Sr at 3.6 Å", "bare_work_function_eV": 2.81}, "film": {"formula": "AuSn", "space_group": "P6_3/mmc", "lattice_lengths_A": [4.334, 4.334, 5.586], "face": "(0001)", "cells_in_the_ending": 1, "outer_planes_before_relaxing": "Au, Sn at 1.4 Å, Au at 2.8 Å", "bare_work_function_eV": 4.76}, "fit": "1 cell of AuSn(0001) on 1 of Sr(0001), with [2-1-10] along [11-20], in 15.8 Å² and 14 atoms; the film is strained by −1.4% and −1.4% in the plane and +1.6% along its normal", "values": {"work_of_separation_J_per_m2": 2.84, "shortest_distance_across_A": 3.05, "contact_potential_eV": 1.95}, "standard_errors": {}, "definitions": {"work_of_separation_J_per_m2": "The energy to part the interface into two relaxed slabs, with the film still strained.", "shortest_distance_across_A": "The shortest distance between an atom of the substrate and one of the film.", "contact_potential_eV": "The film's work function less the substrate's, on the bare faces that join."}, "search": ["the learned potential PET-MAD, with D3's dispersion, relaxed 32 placings of 2 pairs of endings, and has a work of separation of 2.71 J/m² for this one", "Sr ends, before relaxing and in one cell of its face, in Sr, Sr at 3.6 Å", "AuSn ends, before relaxing and in one cell of its face, in Au, Sn at 1.4 Å, Au at 2.8 Å"], "other_endings": ["in the same DFT with AuSn ending in Sn, Au at 1.4 Å, Sn at 2.8 Å, which ranks 0.91 J/m² behind: contact potential +1.53 eV and work of separation 1.92 J/m²"], "bonding": "shortest distance across 3.05 Å (Au–Sr, the film's atom first); contacts within 1.17 times their covalent radii and 0.7 Å of both atoms' shortest: Au–Sr 19.0 per nm² at 3.05 Å", "structure": {"cell_A": [[4.275, 0.0, 0.0], [-2.138, 3.703, 0.0], [0.0, 0.0, 38.4]], "symbols": "Sr Sr Sr Sr Sn Au Sn Au Sn Au Sn Au Sn Au", "substrate_atoms": 4, "positions_from_the_learned_potential_A": [[0.01, 2.47, 6.65], [2.15, 1.24, 10.1], [-0.01, 2.54, 13.6], [2.14, 1.3, 17.24], [-0.01, 0.06, 31.75], [-0.01, 2.53, 30.49], [2.14, 1.29, 29.02], [-0.0, 2.53, 27.57], [0.0, 0.06, 26.15], [0.0, 2.53, 24.73], [2.14, 1.3, 23.31], [-0.0, 2.53, 21.9], [-0.0, 0.06, 20.46], [0.0, 2.54, 19.02]], "relaxed_positions_A": [[0.01, 2.47, 6.65], [2.15, 1.24, 10.1], [-0.01, 2.51, 13.58], [2.14, 1.29, 17.3], [0.01, 0.05, 31.79], [0.01, 2.52, 30.53], [2.15, 1.28, 29.06], [0.01, 2.52, 27.62], [0.01, 0.05, 26.19], [0.01, 2.52, 24.78], [2.13, 1.3, 23.31], [0.0, 2.52, 21.95], [0.0, 0.06, 20.52], [0.0, 2.52, 19.09]], "largest_force_eV_per_A": 0.017}, "run_times": ["structure search with the learned potential PET-MAD and D3 (14 atoms): 64 s on 16 vCPUs (AMD EPYC).", "r²SCAN+rVV10 relaxation of a slab in our DFT code, 3 runs (4 to 14 atoms): 14 to 109 s each on 16 vCPUs (AMD EPYC, Intel Xeon).", "r²SCAN+rVV10 single point of a slab in our DFT code, 3 runs (4 to 14 atoms): 13 to 88 s each on 16 vCPUs (AMD EPYC, Intel Xeon).", "r²SCAN+rVV10 relaxation of a slab in our DFT code, 2 runs (10 atoms): 15 to 31 s each on 16 vCPUs (AMD EPYC).", "r²SCAN+rVV10 single point of a slab in our DFT code, 2 runs (10 atoms): 13 to 17 s each on 16 vCPUs (AMD EPYC, Intel Xeon)."]}